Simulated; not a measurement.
{"formula": "Ag2Au2Zn7", "space_group": "Imm2", "property": "orbital make-up of the electronic states", "method": {"name": "r²SCAN, with Löwdin's projections of the states", "program": "our DFT code", "known_error": "In our tests on 61 crystals, our DFT code and VASP agreed within 0.05 eV on a centre and 1 point on a share nine times in ten, but another choice of orbitals often changes a share by 10 to 60% of itself, and typically moves a centre by 0.1 eV, or by 0.3 for an early metal's d and 0.7 for a metal's p."}, "notes": ["Our DFT code projects the states on free atoms' orbitals, made orthogonal by Löwdin's method, and our own script averages over energy, so counts and shares are approximate.", "A shell's centre is the mean energy of the middle 80% of its filled states, over all its element's atoms, and its marks are the means around their 10% and 90% points. Its count includes its share of the bonds, so a formally empty shell has one too.", "In our tests against measurement (in arXiv:1505.05245 and arXiv:2007.11150), r²SCAN put the d states of Zn and Cd 1.6 to 3.2 eV too high.", "Energies are from the Fermi level, and states are counted down to −12 eV, or −17 for Zn 3d. A shell may have gaps between its marks, so its centre is a mean and needn't be a level. Weight in a distant band can pull a mark far out, and the centre too.", "Densities of states are of both spins, and are converged to about 5%, except beside narrow peaks and in dips. Those at the Fermi level are averaged over about 0.1 eV, so beside a steep edge they take in its tail.", "These states are calculated without spin–orbit coupling, which would split Au 5d."], "caution": "Some of these results are doubtful; see the notes after them.", "structure": {"cell": {"a": 4.379, "b": 10.758, "c": 7.312}, "sites": [["Ag", "2a", 0, 0, 0], ["Ag", "2b", 0, 0.5, 0.2526], ["Au", "4d", 0, 0.2264, 0.2685], ["Zn", "2a", 0, 0, 0.375], ["Zn", "4d", 0, 0.1364, 0.6756], ["Zn", "4d", 0, 0.3704, 0.5839], ["Zn", "4d", 0, 0.3447, 0.9509]], "relaxed_in": "r²SCAN", "starting_structure": "a calculated one from the Alexandria database"}, "values": {"filled_shells": {"Ag 4d": {"electrons_per_atom": 9.9, "centre_eV": -5.41, "lower_mark_eV": -6.9, "upper_mark_eV": -4.3}, "Au 5d": {"electrons_per_atom": 9.8, "centre_eV": -5.37, "lower_mark_eV": -7.4, "upper_mark_eV": -4.1}, "Zn 3d": {"electrons_per_atom": 10.0, "centre_eV": -7.85, "lower_mark_eV": -8.4, "upper_mark_eV": -7.1}}, "states_at_the_fermi_level_per_eV_per_atom": 0.21, "mean_states_per_eV_per_atom_in_ranges_from_the_fermi_level": {"−1.5 to 0 eV": 0.26, "−0.3 to 0 eV": 0.22, "0 to 0.3 eV": 0.2, "0 to 1.5 eV": 0.2}, "shares_at_the_fermi_level_percent": {"Au 5d": 4, "Ag 4d": 3, "Zn 3d": 1, "the rest": 92}, "states_at_the_fermi_level_per_eV_per_atom_of_its_element": {"Ag 4d": 0.032, "Au 5d": 0.044, "Zn 3d": 0.004}}, "ground_state": {"method": "r²SCAN", "program": "our DFT code", "energy_above_hull_meV_per_atom": 31, "magnetic_order": "none"}, "notes_on_the_results": {"notes": ["Within 1.5 eV of the Fermi level the density of states, per eV and atom and averaged over about 0.1 eV, is highest (0.31) at −0.75 eV. Within 1.5 eV of the Fermi level it is lowest (0.19) at +0.65 eV.", "The rest of the states lies in shells that aren't named, such as most elements' outer s, or in no orbital, as between the atoms. At the Fermi level it is so large that the named shells are a poor description. Most metals' empty p shells aren't projected on, so their neighbours' counts and shares take in part of that weight.", "The remaining notes are on the crystal's structure and ground state.", "The crystal's relaxation moved far from the starting structure."]}, "run_times": {"this_property": ["Our DFT code, r²SCAN single point with density of states (11 atoms, 10×10×10 k-mesh, 18×18×18 k-mesh for the density of states): 3.0 min on 16 vCPUs (Intel Xeon)."]}}